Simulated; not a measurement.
{"series": "Permittivity and gap: a (001) superlattice of rutile TiO₂ and another oxide, with 3 and 1 planes of cations in turn, stress-free", "what_changes": "that oxide", "about": "These values are gathered from the members' own records, and the series may have further members that aren't given here. A pair of members is compared in the methods that have both. The methods disagree on it if two put it in opposite orders, each by more than any stated margin, and it's otherwise too close to tell if one is within that margin. Signs are counted likewise. A percentage is null where the mean size is within the margin. Agreement between methods doesn't show that they're right.", "quantities": [{"quantity": "1000 over the static permittivity normal to the layers", "methods_and_checks": ["DFT in VASP at 0 K, in small ordered cells, from structures that the learned potential PET-MAD proposed. Each functional has its own relaxations. A ferroelectric cell's permittivity is that of one frozen domain. So a dopant or strain that makes it more polar can lower it here, and yet raise it at room temperature, by bringing the Curie point nearer. No such permittivity has a check against measurements. Of the checks against measurements that bear on such cells, r²SCAN+rVV10 passed 1 and missed 2, as the members' records say. None was of a superlattice. Undoped rutile TiO₂ is much too soft here. Its permittivity in r²SCAN+rVV10 is about 270 along a and 440 along c, against a measured 90 and 167 at room temperature, and 115 and 251 at 4 K (Samara and Peercy). So it probably turns polar too readily with strain or dopants. In PBEsol even the stress-free crystal distorts, by its vibration at (½, ½, ¼), which the real one doesn't."], "members": [{"member": "GeO₂", "note": "By formal charges, its ions' shifts give a polarisation in µC/cm² of 13.4 in r²SCAN+rVV10, 16.9 in PBEsol and 14.2 in the LDA. Its own record lists a doubt.", "r²SCAN+rVV10": 9.3, "PBEsol": 7.4, "LDA": 9.6}, {"member": "HfO₂", "r²SCAN+rVV10": 3.9, "PBEsol": 3.2, "LDA": 5.1}, {"member": "SiO₂", "note": "By formal charges, its ions' shifts give a polarisation in µC/cm² of 19.3 in r²SCAN+rVV10, 21.9 in PBEsol and 20.3 in the LDA. Its own record lists a doubt.", "r²SCAN+rVV10": 12.0, "PBEsol": 9.9, "LDA": 11.7}, {"member": "SnO₂", "r²SCAN+rVV10": 6.0, "PBEsol": 5.3, "LDA": 6.8}, {"member": "ZrO₂", "r²SCAN+rVV10": 3.8, "PBEsol": 3.3, "LDA": 5.2}], "agreement": {"margin": 0.3, "all methods": {"on_each_member's_sign": {"agree": 5, "disagree": 0}, "on_each_pair's_order": {"agree": 9, "disagree": 0, "too_close_to_tell": 1}}, "PBEsol against r²SCAN+rVV10": {"on_each_member's_sign": {"agree": 5, "disagree": 0}, "on_each_pair's_order": {"agree": 9, "disagree": 0, "too_close_to_tell": 1}, "mean_difference": -1.18, "mean_absolute_difference_as_percent_of_the_mean_size": 16.9, "mean_absolute_difference_in_changes_between_members_as_percent_of_their_mean_size": 20.2}, "LDA against r²SCAN+rVV10": {"on_each_member's_sign": {"agree": 5, "disagree": 0}, "on_each_pair's_order": {"agree": 9, "disagree": 0, "too_close_to_tell": 1}, "mean_difference": 0.68, "mean_absolute_difference_as_percent_of_the_mean_size": 11.4, "mean_absolute_difference_in_changes_between_members_as_percent_of_their_mean_size": 19.7}}}, {"quantity": "1000 over the mean static permittivity", "methods_and_checks": ["DFT in VASP at 0 K, in small ordered cells, from structures that the learned potential PET-MAD proposed. Each functional has its own relaxations. A ferroelectric cell's permittivity is that of one frozen domain. So a dopant or strain that makes it more polar can lower it here, and yet raise it at room temperature, by bringing the Curie point nearer. No such permittivity has a check against measurements. Of the checks against measurements that bear on such cells, r²SCAN+rVV10 passed 1 and missed 2, as the members' records say. None was of a superlattice. Undoped rutile TiO₂ is much too soft here. Its permittivity in r²SCAN+rVV10 is about 270 along a and 440 along c, against a measured 90 and 167 at room temperature, and 115 and 251 at 4 K (Samara and Peercy). So it probably turns polar too readily with strain or dopants. In PBEsol even the stress-free crystal distorts, by its vibration at (½, ½, ¼), which the real one doesn't."], "members": [{"member": "GeO₂", "note": "By formal charges, its ions' shifts give a polarisation in µC/cm² of 13.4 in r²SCAN+rVV10, 16.9 in PBEsol and 14.2 in the LDA. Its own record lists a doubt.", "r²SCAN+rVV10": 12.6, "PBEsol": 12.3, "LDA": 13.7}, {"member": "HfO₂", "r²SCAN+rVV10": 7.7, "PBEsol": 6.6, "LDA": 9.3}, {"member": "SiO₂", "note": "By formal charges, its ions' shifts give a polarisation in µC/cm² of 19.3 in r²SCAN+rVV10, 21.9 in PBEsol and 20.3 in the LDA. Its own record lists a doubt.", "r²SCAN+rVV10": 17.4, "PBEsol": 16.4, "LDA": 18.1}, {"member": "SnO₂", "r²SCAN+rVV10": 7.4, "PBEsol": 6.6, "LDA": 7.4}, {"member": "ZrO₂", "r²SCAN+rVV10": 7.5, "PBEsol": 6.7, "LDA": 9.4}], "agreement": {"margin": 0.4, "all methods": {"on_each_member's_sign": {"agree": 5, "disagree": 0}, "on_each_pair's_order": {"agree": 7, "disagree": 0, "too_close_to_tell": 3}}, "PBEsol against r²SCAN+rVV10": {"on_each_member's_sign": {"agree": 5, "disagree": 0}, "on_each_pair's_order": {"agree": 7, "disagree": 0, "too_close_to_tell": 3}, "mean_difference": -0.8, "mean_absolute_difference_as_percent_of_the_mean_size": 7.6, "mean_absolute_difference_in_changes_between_members_as_percent_of_their_mean_size": 7.2}, "LDA against r²SCAN+rVV10": {"on_each_member's_sign": {"agree": 5, "disagree": 0}, "on_each_pair's_order": {"agree": 7, "disagree": 0, "too_close_to_tell": 3}, "mean_difference": 1.06, "mean_absolute_difference_as_percent_of_the_mean_size": 10.1, "mean_absolute_difference_in_changes_between_members_as_percent_of_their_mean_size": 18.7}}}, {"quantity": "the permittivity between fields of ±1 MV/cm normal to the layers", "methods_and_checks": ["DFT in VASP at 0 K, in small ordered cells, from structures that the learned potential PET-MAD proposed. Each functional has its own relaxations. Of the checks against measurements that bear on such cells, r²SCAN+rVV10 passed none and missed 1, as the members' records say. None was of a superlattice."], "members": [{"member": "GeO₂", "note": "Its own record lists a doubt.", "r²SCAN+rVV10": 103.0, "PBEsol": 122.0, "LDA": 101.0}, {"member": "HfO₂", "r²SCAN+rVV10": 192.0, "PBEsol": 212.0, "LDA": 171.0}, {"member": "SiO₂", "note": "Its own record lists a doubt.", "r²SCAN+rVV10": 81.4, "PBEsol": 95.9, "LDA": 83.2}, {"member": "SnO₂", "r²SCAN+rVV10": 146.0, "PBEsol": 160.0, "LDA": 137.0}, {"member": "ZrO₂", "r²SCAN+rVV10": 197.0, "PBEsol": 212.0, "LDA": 172.0}], "agreement": {"margin": 5.2, "all methods": {"on_each_member's_sign": {"agree": 5, "disagree": 0}, "on_each_pair's_order": {"agree": 9, "disagree": 0, "too_close_to_tell": 1}}, "PBEsol against r²SCAN+rVV10": {"on_each_member's_sign": {"agree": 5, "disagree": 0}, "on_each_pair's_order": {"agree": 9, "disagree": 0, "too_close_to_tell": 1}, "mean_difference": 16.5, "mean_absolute_difference_as_percent_of_the_mean_size": 11.5, "mean_absolute_difference_in_changes_between_members_as_percent_of_their_mean_size": 5.2}, "LDA against r²SCAN+rVV10": {"on_each_member's_sign": {"agree": 5, "disagree": 0}, "on_each_pair's_order": {"agree": 9, "disagree": 0, "too_close_to_tell": 1}, "mean_difference": -11.0, "mean_absolute_difference_as_percent_of_the_mean_size": 8.2, "mean_absolute_difference_in_changes_between_members_as_percent_of_their_mean_size": 22.7}}}, {"quantity": "the gap, in eV", "methods_and_checks": ["DFT in VASP at 0 K, in small ordered cells, from structures that the learned potential PET-MAD proposed. Each functional has its own relaxations, but for the hybrids and any G₀W₀, which are on the r²SCAN+rVV10 structures. Of the checks against measurements that bear on such cells, HSE06 passed 1 and missed none, as the members' records say. None was of a superlattice."], "members": [{"member": "GeO₂", "note": "Its own record lists a doubt.", "r²SCAN+rVV10": 2.02, "PBEsol": 1.62, "LDA": 1.57, "HSE06": 3.24, "dielectric-dependent hybrid": 3.0}, {"member": "HfO₂", "r²SCAN+rVV10": 2.48, "PBEsol": 2.12, "LDA": 2.07, "HSE06": 3.7, "dielectric-dependent hybrid": 3.5}, {"member": "SiO₂", "note": "Its own record lists a doubt.", "r²SCAN+rVV10": 2.05, "PBEsol": 1.67, "LDA": 1.62, "HSE06": 3.26, "dielectric-dependent hybrid": 3.07}, {"member": "SnO₂", "r²SCAN+rVV10": 2.28, "PBEsol": 1.84, "LDA": 1.77, "HSE06": 3.51, "dielectric-dependent hybrid": 3.3}, {"member": "ZrO₂", "r²SCAN+rVV10": 2.49, "PBEsol": 2.12, "LDA": 2.06, "HSE06": 3.69, "dielectric-dependent hybrid": 3.48}], "agreement": {"margin": 0.02, "all methods": {"on_each_member's_sign": {"agree": 5, "disagree": 0}, "on_each_pair's_order": {"agree": 8, "disagree": 0, "too_close_to_tell": 2}}, "PBEsol against r²SCAN+rVV10": {"on_each_member's_sign": {"agree": 5, "disagree": 0}, "on_each_pair's_order": {"agree": 9, "disagree": 0, "too_close_to_tell": 1}, "mean_difference": -0.39, "mean_absolute_difference_as_percent_of_the_mean_size": 17.2, "mean_absolute_difference_in_changes_between_members_as_percent_of_their_mean_size": 13.9}, "LDA against r²SCAN+rVV10": {"on_each_member's_sign": {"agree": 5, "disagree": 0}, "on_each_pair's_order": {"agree": 9, "disagree": 0, "too_close_to_tell": 1}, "mean_difference": -0.446, "mean_absolute_difference_as_percent_of_the_mean_size": 19.7, "mean_absolute_difference_in_changes_between_members_as_percent_of_their_mean_size": 16.1}, "HSE06 against r²SCAN+rVV10": {"on_each_member's_sign": {"agree": 5, "disagree": 0}, "on_each_pair's_order": {"agree": 8, "disagree": 0, "too_close_to_tell": 2}, "mean_difference": 1.22, "mean_absolute_difference_as_percent_of_the_mean_size": 53.7, "mean_absolute_difference_in_changes_between_members_as_percent_of_their_mean_size": 5.1}, "dielectric-dependent hybrid against r²SCAN+rVV10": {"on_each_member's_sign": {"agree": 5, "disagree": 0}, "on_each_pair's_order": {"agree": 9, "disagree": 0, "too_close_to_tell": 1}, "mean_difference": 1.01, "mean_absolute_difference_as_percent_of_the_mean_size": 44.4, "mean_absolute_difference_in_changes_between_members_as_percent_of_their_mean_size": 8.0}}}]}